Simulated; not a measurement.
{"formula": "K2U(BO3)2", "space_group": "R-3m", "property": "effective masses", "method": {"name": "r²SCAN+U without spin–orbit coupling or phonons, as the bare bands' conductivity masses, averaged over each edge's carriers at 300 K", "program": "The DFT code and BoltzTraP2 26.3.1"}, "notes": ["A carrier's mass is the harmonic mean over directions.", "The distance to the next band is the least at one k-point, among the states within 0.1 eV of the edge.", "The masses are averaged over magnetic domains.", "A density-of-states mass is that of one band with both spins which would hold as many carriers.", "The moments are held in their order, which a real crystal may have lost at 300 K. Another order, even of nearly the same energy, can halve or double a heavy mass.", "Values are capped at 50 mₑ. A heavier mass is only rough, and the interpolation's noise can make it far too light.", "These masses can depend strongly on the U, and with the same U two codes differed by a quarter in one of our tests. Real carriers in such a crystal may hop as small polarons, which are left out.", "In reality an actinide's 5f bands are much changed by spin–orbit coupling and by correlation, which are left out, so the figures for any edge that is made of them are only a rough guide.", "Coordinates of k are in the reciprocal axes of the conventional cell.", "The remaining notes are on the crystal's structure and ground state.", "The ground state's moments on uranium are the spins alone, without the orbital moments that spin–orbit coupling brings. The real moments on uranium, and their order, may be quite different, or they may vanish.", "In our tests on UO₂, CeO₂ and CeF₃, the gap in r²SCAN+U was about 1 to 3 eV too narrow (against the measured gaps in Chen and Kaltsoyannis, J. Phys. Chem. C 126, 11426, 2022; Lukens et al., Chemical Science, 2023; and Itoh et al., Journal of Luminescence, 2009).", "r²SCAN+U can choose the wrong magnetic order, or give one to a crystal that really has none."], "caution": "Some of these results are doubtful; see the notes after them.", "structure": {"cell": {"a": 5.481, "c": 18.057}, "sites": [["K", "6c", 0, 0, 0.2085], ["U", "3a", 0, 0, 0], ["B", "6c", 0, 0, 0.4094], ["O", "18h", 0.1452, 0.8548, 0.5906]], "relaxed_in": "r²SCAN+U (U = 1 eV on uranium)", "starting_structure": "a calculated one from the Alexandria database"}, "values": {"electron_mass_mₑ": 2.4, "electron_masses_by_direction_mₑ": {"in the ab plane": 2.1, "along c": 3.4}, "electron_density_of_states_mass_mₑ": 1.5, "effective_density_of_conduction_states_at_300_K_per_cm3": 4.4e+19, "conduction_bottom_at": "zone-boundary point k = (0, 0, 1.5)", "distance_to_the_next_conduction_band_of_its_spin_eV": 0.47, "distance_to_the_conduction_bottom_of_the_other_spin_eV": 0.87, "hole_mass_mₑ": 9.6, "hole_masses_by_direction_mₑ": {"in the ab plane": 6.6, "along c": "over 50"}, "hole_density_of_states_mass_mₑ": 5.7, "effective_density_of_valence_states_at_300_K_per_cm3": 3.4e+20, "valence_top_at": "zone-boundary point k = (0.5, 0, 0.5)", "distance_to_the_next_valence_band_of_its_spin_eV": 0.3, "distance_to_the_valence_top_of_the_other_spin_eV": 1.98}, "ground_state": {"method": "r²SCAN+U", "program": "dft", "energy_above_hull_meV_per_atom": 19, "magnetic_order": "ferromagnetic", "kind_of_order_is_decided_in_this_method": false}, "notes_on_the_results": {"notes": ["Holes, whose edge lies at the zone-boundary point k = (0.5, 0, 0.5): 6.59 mₑ in the ab plane and 100 along c, with a harmonic mean of 9.57. Their density-of-states mass, that of one band with both spins which would hold as many carriers as all their valleys do, is 5.69 mₑ. At the edge's own wavevector, the next band of its spin lies 0.46 eV lower. Among the states within 0.1 eV of the edge, that vertical distance falls to about 0.30 eV. The other spin's edge lies about 1.98 eV lower.", "The gap of these bands, 1.61 eV, is well under HSE06's, 2.93, so their edges may be other states than the real ones, or have other shapes.", "The remaining notes are on the crystal's structure and ground state.", "The magnetic order is undecided, since the lowest states are too close to rank with confidence.", "The gap depends on the order: in r²SCAN+U and on the same k-points, another state, with opposed spins and no net moment, has a gap that is 0.23 eV wider.", "An order of the f orbitals strains the crystal by up to 0.4% and shifts atoms by up to 0.03 Å, which is averaged out in the structure that is given."], "on_the_method": {"known_error": "We have no test on magnets or on bands as narrow as its holes', whose masses depend strongly on the functional and the U, and whose real carriers often hop as small polarons."}}, "run_times": {"this_property": ["r²SCAN+U single point with band energies, 4 runs (11 atoms, 288 k-points, spin-polarised): from 45 s (bands at 95 k-points) to 76 s (bands at 320 k-points) on 16 vCPUs (Intel Xeon), summing to 3.7 min.", "BoltzTraP2, band interpolation and Boltzmann transport (11 atoms, 4 bands, 344 irreducible k-points): 4 s on 4 vCPUs (Intel Xeon).", "Together these used 59 vCPU-minutes."]}}